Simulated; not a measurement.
{"formula": "RbSn2(PO4)3", "space_group": "R-3", "property": "point defect", "of": {"defect": "Nb on Sn's site", "site": ["Sn", "6c", 0, 0, 0.1493]}, "method": {"name": "r²SCAN supercell at one k-point, searched from several starting structures in PBEsol, corrected for its size, and set against HSE06's band edges", "program": "VASP 6.6.1, with our DFT code for the band edges and the permittivity, and pydefect 0.10.1 for the correction"}, "notes": ["Each charge's spin was chosen at a k-point that splits degenerate levels, and in PBEsol unless another came close there, so a higher one may be the true one. Only the nearest neighbours are listed, so longer bonds may be left out.", "The remaining notes are on the crystal's structure and ground state.", "The gap in r²SCAN is typically 20 to 30% too narrow, by our tests."], "caution": "Some of these results are doubtful; see the notes after them.", "values": {"stable_charges": null, "transition_levels": null}, "structure": {"cell": {"a": 8.332, "c": 24.115}, "sites": [["Rb", "3a", 0, 0, 0], ["Rb", "3b", 0, 0, 0.5], ["Sn", "6c", 0, 0, 0.1493], ["Sn", "6c", 0, 0, 0.3443], ["P", "18f", 0.0017, 0.2894, 0.2505], ["O", "18f", 0.0299, 0.8265, 0.0955], ["O", "18f", 0.0392, 0.2174, 0.1965], ["O", "18f", 0.0743, 0.8557, 0.3964], ["O", "18f", 0.0896, 0.8593, 0.7042]], "relaxed_in": "r²SCAN", "starting_structure": "a measured one from the Crystallography Open Database"}, "ground_state": {"method": "r²SCAN", "program": "our DFT code", "energy_above_hull_meV_per_atom": 0, "magnetic_order": "none"}, "notes_on_the_results": {"notes": ["Charges from +1 to −1 were calculated, in a supercell of 108 atoms whose images lie 9.4 Å apart. There, at one mean-value k-point, away from Γ, VASP relaxed 13 defect structures with PBEsol, and then, with r²SCAN, the best at each charge that the defect held. A relaxation stops, often at its first step in the second functional, once it is predicted to gain under 4 meV more in the first or 8 meV in the second, and that gain is counted. One that runs out of steps may have up to 50 meV left. The size correction (after Kumagai and Oba) uses a static permittivity of 6.7. Of two sites it is on the one that is lowest at a charge of +1, by 0.15 eV in PBEsol. Its other charges were started only there, and on another site its levels may differ.", "The band edges are HSE06's, by our DFT code, 5.7 eV apart. Aligned by the mean electrostatic potential, HSE06's valence-band top lies 0.86 eV below r²SCAN's, and its conduction-band bottom 0.28 eV above r²SCAN's, whose gap is 4.56 eV with the supercell's settings. These values leave out spin–orbit coupling, which hardly changes the ground state's gap. Unless it is said below, a deep level stays put while those edges move, so its depth changes by that edge's shift.", "The defect's levels aren't settled, since at a charge of −1 the whole cell rearranged. Started from the same rearrangement, the perfect supercell gains nothing that matters in PBEsol, so the rearrangement is the defect's own, and reaches too far for this cell.", "The study goes on without counting those runs of the defect, so none of the numbers below is settled. As the Fermi level rises through the gap, the defect's charge goes from +1 to 0, then −1. (+1/0) lies 4.10 eV above the valence-band top and 1.60 eV below the conduction-band bottom. (0/−1) lies 5.39 eV above the valence-band top and 0.32 eV below the conduction-band bottom. A missing state could only deepen the donor level.", "At a charge of +1, it has 6 O at 1.99 Å, where Sn had 6 O at 2.02 to 2.05 Å. At a charge of 0, with one unpaired electron and 94% of the atoms' spin on one Nb, it has 6 O at 2.04 to 2.08 Å, where Sn had 6 O at 2.02 to 2.05 Å. At a charge of −1, with two unpaired electrons and 93% of the atoms' spin on one Nb, it has 6 O at 2.08 to 2.16 Å, where Sn had 6 O at 2.02 to 2.05 Å.", "Formation energy, not settled: −0.40 eV with the Fermi level in mid-gap (−3.25 eV at the valence-band top and 0.53 eV at the conduction-band bottom), under the conditions of growth that favour the defect most, with chemical potentials, counted from the elements at 0 K, of −3.17 eV for Nb and −0.22 eV for Sn, in equilibrium with solid RbNb(PO₄)₂ from OQMD, solid RbSn₄(PO₄)₃ (structure by analogy) and solid SnNb(PO₄)₃ from the Materials Project. Where the energy is below zero, the defect would form until it had moved the Fermi level.", "At a charge of 0 the defect can capture a hole from the valence-band top, which frees 4.10 eV. Its luminescence isn't settled, since its levels aren't, so these numbers are only for information. The atoms then move, by 2.3 amu^½ Å in mass-weighted distance, and give 1.12 eV to phonons, so the emission peaks at 2.98 eV. Of that relaxation, 0.36 eV is the correction for the cell's size, mostly for the ions' polarisation beyond it. The motion and its forces are only those within the cell. By the forces that set off that motion, the phonons' mean energy is 107 meV, and so the Huang–Rhys factor is 10. That makes the band 0.82 eV wide at half its height in the cold, and 0.83 eV at 300 K. The two states' parabolas cross 2.0 eV up, which is the classical barrier to capture without light. Any error in HSE06's gap passes into these energies.", "At a charge of −1 at least one starting structure didn't settle, or rearranged the whole cell, and is left out. Where Nb has a partly filled d or f shell, its levels are less sure, since r²SCAN misplaces such a shell.", "These further numbers aren't settled. Another state at a charge of −1 isn't counted, since the whole cell rearranged. If it is counted, then by r²SCAN's own states, at +1, 0 and −1, the uncounted state at a charge of −1 misses being stable by 0.51 eV."], "on_the_method": {"known_error": "Twenty donors' levels were 0.15 eV from measured ones on average, but the seven deeper than 0.1 eV were 0.4 off and the worst 1.4; formation energies were 0.5 eV off for Schottky and Frenkel pairs, nearly all in halides, and a like calculation of neutral oxygen vacancies was 0.8 eV off."}}, "run_times": {"this_property": ["Our DFT code, r²SCAN single point (36 atoms, 25 k-points): 11 s on 4 vCPUs (AMD EPYC).", "Our DFT code, HSE06 single point (36 atoms, 16 k-points): 59 s on 16 vCPUs (AMD EPYC).", "Our DFT code, r²SCAN single point with band energies (36 atoms, 50 k-points, bands at 4 k-points): 9 s on 16 vCPUs (AMD EPYC).", "Our DFT code, r²SCAN DFPT Γ-point phonons, permittivity and Born charges with their ground state (36 atoms, 25 k-points, further k-points of its own for the field's response): 83 s on 16 vCPUs (AMD EPYC).", "pydefect, finite-size charge corrections, 16 runs: 2 to 4 s each on 4 vCPUs, summing to 46 s.", "Its runs, timed or not, include those on the perfect crystal, and any on an element, but not those behind its hull of competing phases."]}}